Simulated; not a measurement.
{"formula": "BaSe2F10", "space_group": "C2/c", "property": "Seebeck coefficient against doping and temperature", "of": {"carriers": "holes"}, "method": {"name": "Boltzmann equation at a constant relaxation time, on HSE06's bands with spin–orbit coupling, as our own script fitted them to its levels and r²SCAN's", "program": "The DFT code and BoltzTraP2 26.3.1", "known_error": "In our only tests with gaps over 1 eV in r²SCAN, on three oxides and TiCoSb, whose gaps reach 2.2 eV, it fell short of all 14 measured coefficients, typically by a third."}, "notes": ["BoltzTraP2 interpolated the bands from 255 k-points that symmetry leaves distinct, and misses further points near the edges by about 2 meV.", "Each mass is that of one parabolic band with as many holes and the same conductivity or Seebeck coefficient.", "While one sign of carrier conducts, the coefficient depends on how the relaxation time changes with energy, and not on its length. The second set of values has scattering in proportion to the density of states, which in doped crystals missed measurements by more, nearly always falling short, and sometimes had the wrong sign.", "Doping only moves the Fermi level in the static crystal's bands, which is crude at 10²¹ per cm³. Phonon drag and polarons are left out, and whether the crystal can be so doped or so heated isn't calculated.", "The remaining notes are on the crystal's structure and ground state.", "The gap of a halide in r²SCAN+rVV10 is typically 25 to 35% too narrow, by our tests."], "caution": "Some of these results are doubtful; see the notes after them.", "structure": {"cell": {"a": 16.616, "b": 4.703, "c": 10.054, "beta": 112.97}, "sites": [["Ba", "4e", 0, 0.0431, 0.25], ["Se", "8f", 0.1563, 0.4237, 0.5705], ["F", "8f", 0.058, 0.2469, 0.5496], ["F", "8f", 0.0783, 0.4422, 0.8786], ["F", "8f", 0.112, 0.2989, 0.1521], ["F", "8f", 0.1699, 0.0979, 0.4744], ["F", "8f", 0.1985, 0.2433, 0.7399]], "relaxed_in": "r²SCAN+rVV10", "starting_structure": "a guess, made by putting other elements into another crystal's structure, and relaxing or resizing it with learned potentials"}, "values": {"net_doping_per_cm3": [1e+18, 1e+19, 1e+20, 1e+21], "seebeck_coefficient_microvolt_per_K": {"300 K": [754, 556, 359, 166], "600 K": [799, 601, 402, 201], "900 K": [818, 620, 421, 220]}, "seebeck_coefficient_with_scattering_by_density_of_states_microvolt_per_K": {"300 K": [705, 507, 312, 135], "600 K": [783, 585, 387, 192], "900 K": [821, 622, 424, 227]}, "seebeck_coefficient_by_axis_microvolt_per_K": {"best conducting": {"300 K": [758, 560, 362, 168], "600 K": [798, 599, 400, 198], "900 K": [812, 614, 415, 213]}, "second": {"300 K": [751, 552, 355, 164], "600 K": [818, 620, 422, 225], "900 K": [859, 660, 462, 265]}, "third": {"300 K": [707, 509, 311, 125], "600 K": [790, 591, 394, 201], "900 K": [840, 641, 443, 249]}}, "conductivity_over_relaxation_time_1e18_per_ohm_m_s": {"300 K": [0.0074, 0.074, 0.73, 6.9], "600 K": [0.0055, 0.055, 0.54, 5.1], "900 K": [0.0042, 0.042, 0.42, 3.9]}, "conductivity_over_relaxation_time_by_axis_1e18_per_ohm_m_s": {"best conducting": {"300 K": [0.019, 0.19, 1.9, 18], "600 K": [0.014, 0.14, 1.4, 13], "900 K": [0.011, 0.11, 1.1, 9.9]}, "second": {"300 K": [0.0019, 0.019, 0.19, 1.7], "600 K": [0.0015, 0.015, 0.15, 1.4], "900 K": [0.0013, 0.013, 0.13, 1.2]}, "third": {"300 K": [0.0013, 0.013, 0.12, 0.93], "600 K": [0.00073, 0.0073, 0.072, 0.64], "900 K": [0.00058, 0.0058, 0.057, 0.54]}}, "fermi_level_below_the_valence_band_top_eV": {"300 K": [-0.17, -0.11, -0.05, 0.03], "600 K": [-0.39, -0.27, -0.15, -0.02], "900 K": [-0.62, -0.44, -0.26, -0.07]}, "conductivity_mass_in_electron_masses": {"300 K": [3.8, 3.8, 3.8, 4.1], "600 K": [5.1, 5.1, 5.2, 5.5], "900 K": [6.7, 6.7, 6.8, 7.2]}, "seebeck_mass_in_electron_masses": {"300 K": [7.6, 7.6, 7.5, 7.1], "600 K": [5.3, 5.3, 5.3, 4.8], "900 K": [4.1, 4.1, 4.1, 3.8]}, "highest_power_factor_over_relaxation_time_1e10_W_per_m_K2_s": {"300 K": 19, "600 K": 21, "900 K": 19}, "doping_at_that_power_factor_per_cm3": {"300 K": 9e+20, "600 K": 1e+21, "900 K": 1e+21}, "seebeck_coefficient_at_that_power_factor_microvolt_per_K": {"300 K": 175, "600 K": 201, "900 K": 220}, "gap_of_these_bands_eV": 6.41}, "ground_state": {"method": "r²SCAN+rVV10", "program": "dft", "energy_above_hull_meV_per_atom": 0, "magnetic_order": "none"}, "notes_on_the_results": {"notes": ["The bands are r²SCAN's, corrected by a fit to HSE06's own levels at 37 k-points. Near the edges the fit misses a point that is left out of it by about 1 meV, on average.", "The bands have a gap of 6.41 eV, against a gap of 5.27 eV in r²SCAN with spin–orbit coupling.", "Within 0.3 eV of their top, the valence bands have maxima at Γ (one valley, shared by 2 bands) and at a point near k = (0.01, 0.44, −0.5) (2 valleys, 0.28 eV lower). Here k is in the reciprocal axes of the conventional cell. Valleys with a barrier of under 15 meV between them count as one.", "The values without an axis are for grains of all orientations side by side. In so low a symmetry the axes are the conductivity's principal ones, which are found anew at each doping and temperature. It can conduct under 5% as well along the third as it does at best, so the coefficient there is of little use.", "The highest power factor is sought among the dopings of 10¹⁷ to 10²¹ per cm³ that give the coefficient the carriers' own sign, and leave the Fermi level within 0.5 eV of the gap. At 600 and 900 K it is still rising at one of those limits."]}, "run_times": {"this_property": ["r²SCAN single point (26 atoms, 36 k-points): 15 s on 4 vCPUs (AMD EPYC).", "r²SCAN single point (26 atoms, 108 k-points): 12 s on 16 vCPUs (AMD EPYC).", "r²SCAN single point with band energies, 3 runs (26 atoms, 36 k-points): from 9 s (bands at 15 k-points) to 17 s (bands at 66 k-points) on 16 vCPUs (AMD EPYC), summing to 37 s.", "r²SCAN+SOC single point with band energies, 9 runs (26 atoms, 36 k-points): from 19 s (bands at 4 k-points) to 74 s (bands at 54 k-points) on 16 vCPUs, summing to 5.8 min.", "Gaussian-process model of a hybrid's correction to the bands, 3 runs: 1 to 2 s each on 4 vCPUs (Intel Xeon), summing to 5 s.", "HSE06+SOC single point with band energies, 5 runs (26 atoms, 16 k-points, bands at 6 k-points, light settings): 78 s to 3.6 min each on 32 vCPUs, summing to 12 min.", "BoltzTraP2, band interpolation and Boltzmann transport (26 atoms, 8 bands, 255 irreducible k-points): 4 s on 4 vCPUs (Intel Xeon).", "BoltzTraP2, band interpolation and search for valleys (26 atoms, 8 bands, 255 irreducible k-points): 3 s on 4 vCPUs (Intel Xeon).", "Together these used 7.9 vCPU-hours."]}}